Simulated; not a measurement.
{"formula": "MgBe2Se3", "space_group": "Cc", "property": "surface energy and band edges", "of": {"face": "(2 2 -1)", "terminations": ["half a plane of BeSe, with BeSe at 0.49 Å and Be at 0.96 Å beneath it as cut", "half a plane of BeSe, with Se at 0.32 Å beneath it as cut"]}, "method": {"name": "r²SCAN on a slab", "program": "dft"}, "notes": ["The cut leaves half of one plane on each side, and a face that ends in a whole plane can have very different values.", "The cut breaks 7.7 Be–Se (2.23 to 2.30 Å) and 3.0 Mg–Se (2.54 to 2.55 Å) bonds per nm², for the two new faces together.", "The slab's two sides differ, so its energy and stress are their means, and any pair of numbers is in the order of the terminations.", "The slab is bare and stoichiometric. A learned potential (PET-OMat) chose its cut.", "The remaining notes are on the crystal's structure and ground state.", "The gap in r²SCAN is typically 20 to 30% too narrow, by our tests."], "caution": "Some of these results are doubtful; see the notes after them.", "structure": {"cell": {"a": 6.624, "b": 11.589, "c": 6.565, "beta": 108.44}, "sites": [["Mg", "4a", 0, 0.0877, 0], ["Be", "4a", 0.0024, 0.4167, 0.9946], ["Be", "4a", 0.4961, 0.2431, 0.9937], ["Se", "4a", 0.3549, 0.3986, 0.0964], ["Se", "4a", 0.3594, 0.2315, 0.6274], ["Se", "4a", 0.4054, 0.0803, 0.1305]], "relaxed_in": "r²SCAN", "starting_structure": "a calculated one from the Alexandria database", "slab": {"atoms": 144, "thickness_A": 17.0, "surface_cell": {"a": 6.67, "b": 25.4, "gamma": 95.5}}}, "values": {"mean_surface_energy_J_per_m2": null, "ionisation_energy_eV": null, "electron_affinity_eV": null}, "ground_state": {"method": "r²SCAN", "program": "dft", "energy_above_hull_meV_per_atom": 51, "magnetic_order": "none"}, "notes_on_the_results": {"notes": ["As cut, the slab has an electric field inside, from a polar cut or from charge that passes between its sides, and it wasn't relaxed. Another termination of this face needn't have one. Such a field tilts a slab's levels, and makes its energy depend on its thickness. So its figures are unreliable, and none is given as a value."], "on_the_method": {"known_error": "None applies, since it gives no value."}}, "run_times": {"this_property": ["The learned potential PET-OMat, first guess at the structure, which DFT may not use (12 atoms): 9 s on 4 vCPUs (AMD EPYC).", "The learned potential PET-OMat, screening and relaxations of candidate slabs, 4 runs (at most 128 atoms): from 45 s (1 face) to 5.2 min (14 faces) on 16 vCPUs (AMD EPYC), summing to 9.1 min.", "r²SCAN relaxation in a fixed cell, 4 runs (cell with vacuum, 4 steps): from 15 s (24 atoms, 9 k-points) to 75 s (108 atoms, 3 k-points) on 16 vCPUs (AMD EPYC), summing to 2.6 min.", "r²SCAN single point, 7 runs: from 12 s (24 atoms, 4 k-points, cell with vacuum) to 34 s (24 atoms, 16 k-points, cell with vacuum) on 4 vCPUs (AMD EPYC), summing to 2.5 min.", "r²SCAN single point, 12 runs: from 18 s (72 atoms, 2 k-points, cell with vacuum) to 9.7 min (144 atoms, 27 k-points, cell with vacuum) on 16 vCPUs (AMD EPYC), summing to 25 min.", "r²SCAN single point with band energies, 2 runs (cell with vacuum): 31 s (36 atoms, 16 k-points, bands at 20 k-points) and 3.3 min (108 atoms, 6 k-points, bands at 11 k-points) on 16 vCPUs (AMD EPYC).", "r²SCAN single point with band energies, 2 runs (12 atoms, bands at 1 k-point): 8 s (3×3×3 k-mesh) and 10 s (30 k-points) on 4 vCPUs (AMD EPYC).", "HSE06 single point with band energies (12 atoms, 3×3×3 k-mesh, bands at 2 k-points): 14 s on 16 vCPUs (AMD EPYC 9R45).", "HSE06 single point, 2 runs (cell with vacuum): 23 s (24 atoms, 4 k-points) and 1.9 min (72 atoms, 2 k-points) on 16 vCPUs (AMD EPYC).", "Together these used 12 vCPU-hours.", "These runs were for 5 cuts of its faces together."]}}